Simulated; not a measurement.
{"formula": "CaZnGa6", "space_group": "P4/mmm", "property": "Bader charges", "method": {"name": "r²SCAN, with Bader's analysis of the density", "program": "our DFT code", "known_error": "In our tests on over 100 crystals, our DFT code's and VASP's mean charges of an element differed by 0.01 e in the median, and by about 0.3 e at most, in perchlorates, where our DFT code's match a calculation with all the electrons."}, "notes": ["Sites are numbered by element in the order of the structure's list, and are given only where an element's atoms differ by 0.05 e or more.", "A Bader charge is not an oxidation state: in a salt it's usually smaller, and in an alloy it also counts how the atoms share the space.", "Our own script averages the atoms' charges, and gives any maximum of the density on a bond between two like atoms of a non-metal or metalloid to those atoms.", "Electrons between the atoms, as in an electride, count as an atom's unless the density has a maximum there."], "structure": {"cell": {"a": 4.481, "c": 7.633}, "sites": [["Ca", "1a", 0, 0, 0], ["Zn", "1b", 0, 0, 0.5], ["Ga", "2h", 0.5, 0.5, 0.1591], ["Ga", "4i", 0, 0.5, 0.3262]], "relaxed_in": "r²SCAN", "starting_structure": "a calculated one from the Alexandria database"}, "values": {"mean_charges_e": {"Ca": 1.41, "Zn": -0.17, "Ga": -0.21}, "charges_of_unlike_sites_e": {"Ga1": -0.39, "Ga2": -0.12}, "mean_basin_volumes_Å3": {"Ca": 15.1, "Zn": 15.8, "Ga": 20.4}}, "ground_state": {"method": "r²SCAN", "program": "our DFT code", "energy_above_hull_meV_per_atom": 19, "magnetic_order": "none"}, "run_times": {"this_property": ["Our DFT code, r²SCAN single point with Bader charges (8 atoms, 576 k-points): 23 s on 4 vCPUs (AMD EPYC)."]}}